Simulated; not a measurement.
{"material": "NbCo₂Ga on 6H-SiC(0001)", "family": "contacts to silicon carbide", "design": {"semiconductor": "6H-SiC", "face": "(0001)", "contact": "NbCo2Ga"}, "method": "Our DFT code. The contact is strained by up to 7% to fit the semiconductor's face, in up to eight orientations. For each, the learned potential PET-MAD searches where the two crystals end and how their outer atoms lie. Cells are ranked by its interface energy plus its energy for straining 1 nm of the contact. The lowest four, of those within 0.4 J/m² of the lowest, are relaxed in r²SCAN with PAW at 480 eV. Each alternates semiconductor and contact, with no vacuum and two interfaces, which are searched separately. Unless the face is polar, its barrier is the mean of the two. The electrostatic potential in the semiconductor's middle places the bulk's HSE06 band edges against r²SCAN's Fermi level, and the result is the mean over the cells. A cell's k-mesh is shifted to leave out the zone's centre and its other high-symmetry points, so that r²SCAN's narrow gap holds the Fermi level back less. VASP supplied the edges' small steps from the k-mesh to the true extrema, and the valence edge's rise by spin–orbit coupling.", "check_against_measurements": {"summary": "This method failed its comparison with measurements on such contacts. Against 8 published barriers of cleanly laid or reacted contacts on bare 6H-SiC, it was 0.39 eV off (root mean square), and 0.18 eV too high on average. Seven more, on oxygen-covered 3C-SiC, were 0.71 eV too low. Over all 15, the difference between two contacts was 0.51 eV off, which is worse than the 0.41 eV of predicting none, and had the right sign in only 12 of 23 pairs that differ by 0.2 eV or more. Most compounds, and interface energies, are unchecked. The calculated gaps are 0.11 to 0.14 eV under the measured ones in Hara's thesis (Kyoto University). So these values are this method's, and aren't known to be a real contact's.", "properties": {}}, "no_result": "1 of its 1 cells gave no result, as their electrons didn't reach self-consistency, their distances or energies were impossible, or their runs were lost.", "run_times": ["structure search with the learned potential PET-MAD (198 atoms): 1,158 s on 16 vCPUs (AMD EPYC)."]}